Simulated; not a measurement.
{"formula": "C10H12N2NiO6S2", "space_group": "P-1", "property": "orbital make-up of the electronic states", "method": {"name": "r²SCAN+rVV10, with Löwdin's projections of the states", "program": "our DFT code", "known_error": "In our tests on 61 crystals, our DFT code and VASP agreed within 0.05 eV on a centre and 1 point on a share nine times in ten, but another choice of orbitals often changes a share by 10 to 60% of itself, and typically moves a centre by 0.1 eV, or by 0.3 for an early metal's d and 0.7 for a metal's p."}, "notes": ["Our DFT code projects the states on free atoms' orbitals, made orthogonal by Löwdin's method, and our own script averages over energy, so counts and shares are approximate.", "A shell's centre is the mean energy of the middle 80% of its filled states, over all its element's atoms, and its marks are the means around their 10% and 90% points. Its count includes its share of the bonds, so a formally empty shell has one too.", "Energies are from the valence-band top, and states are counted down to −12 eV. A shell may have gaps between its marks, so its centre is a mean and needn't be a level. Weight in a distant band can pull a mark far out, and the centre too.", "The shares of the highest filled and the lowest empty state are means over any states that are degenerate with them. Those within 0.3 eV can differ, since a flatter band nearby can outweigh that state.", "The rest of the states lies in shells that aren't named, such as most elements' outer s, or in no orbital, as between the atoms. Most metals' empty p shells aren't projected on, so their neighbours' counts and shares take in part of that weight.", "The remaining notes are on the crystal's structure and ground state.", "Without a U, the gap in r²SCAN+rVV10 of a compound with moments on an open d shell can be several times too narrow.", "r²SCAN+rVV10 can choose the wrong magnetic order, or give one to a crystal that really has none."], "caution": "Some of these results are doubtful; see the notes after them.", "structure": {"cell": {"a": 6.172, "b": 7.17, "c": 7.732, "alpha": 98.83, "beta": 92.27, "gamma": 113.06}, "sites": [["N", "2i", 0.0356, 0.8662, 0.7544], ["H", "2i", 0.2929, 0.3343, 0.6398], ["H", "2i", 0.3128, 0.2063, 0.3224], ["H", "2i", 0.3182, 0.3798, 0.0724], ["H", "2i", 0.3879, 0.9211, 0.8134], ["H", "2i", 0.4389, 0.7995, 0.5007], ["H", "2i", 0.4397, 0.2778, 0.9324], ["Ni", "1a", 0, 0, 0], ["C", "2i", 0.0801, 0.7304, 0.4087], ["C", "2i", 0.1373, 0.2773, 0.544], ["C", "2i", 0.1504, 0.2069, 0.3693], ["C", "2i", 0.2426, 0.8653, 0.709], ["C", "2i", 0.271, 0.7981, 0.5368], ["O", "2i", 0.1905, 0.862, 0.1181], ["O", "2i", 0.3217, 0.248, 0.0168], ["O", "2i", 0.3265, 0.6049, 0.1939], ["S", "2i", 0.1104, 0.6554, 0.1785]], "relaxed_in": "r²SCAN+rVV10", "starting_structure": "a measured one from the Crystallography Open Database"}, "values": {"filled_shells": {"N 2p": {"electrons_per_atom": 3.6, "centre_eV": -5.3, "lower_mark_eV": -10.6, "upper_mark_eV": -2.2}, "H 1s": {"electrons_per_atom": 0.6, "centre_eV": -6.96, "lower_mark_eV": -10.4, "upper_mark_eV": -4.0}, "Ni 3d": {"electrons_per_atom": 8.2, "centre_eV": -1.6, "lower_mark_eV": -4.6, "upper_mark_eV": -0.4}, "C 2p": {"electrons_per_atom": 2.7, "centre_eV": -5.55, "lower_mark_eV": -9.9, "upper_mark_eV": -2.0}, "O 2p": {"electrons_per_atom": 4.9, "centre_eV": -4.19, "lower_mark_eV": -8.1, "upper_mark_eV": -1.4}, "S 3p": {"electrons_per_atom": 2.3, "centre_eV": -5.35, "lower_mark_eV": -8.0, "upper_mark_eV": -0.6}}, "shares_within_0.3_eV_of_the_valence_band_top_percent": {"O 2p": 30, "Ni 3d": 28, "S 3p": 11, "C 2p": 9, "N 2p": 9, "H 1s": 2, "the rest": 12}, "shares_within_0.3_eV_of_the_conduction_band_bottom_percent": {"C 2p": 61, "N 2p": 22, "O 2p": 4, "S 3p": 3, "Ni 3d": 3, "the rest": 6}, "shares_of_the_highest_filled_state_percent": {"O 2p": 28, "Ni 3d": 24, "N 2p": 13, "C 2p": 11, "S 3p": 8, "H 1s": 4, "the rest": 13}, "shares_of_the_lowest_empty_state_percent": {"C 2p": 62, "N 2p": 22, "O 2p": 5, "S 3p": 3, "the rest": 7}, "other_spins_edge_below_the_valence_band_top_eV": 0.15, "other_spins_edge_above_the_conduction_band_bottom_eV": 0.02, "top_and_bottom_have_opposite_spins": false}, "ground_state": {"method": "r²SCAN+rVV10", "program": "our DFT code", "energy_above_hull_meV_per_atom": 250, "magnetic_order": "ferromagnetic", "kind_of_order_is_decided_in_this_method": false}, "notes_on_the_results": {"notes": ["What a shell has below the lowest energy that is counted, as in the 2s bands of N, O and F, is left out, so its count can be short. That limit may run through a band here, so the marks and centres of N 2p and H 1s may depend on it.", "The remaining notes are on the crystal's structure and ground state.", "Its volume ends 7% smaller than in the measured structure from which it began. The calculation leaves out thermal and zero-point expansion.", "The magnetic order is undecided, since the lowest states are too close to rank with confidence.", "The gap depends on the order: in r²SCAN+rVV10 and on the same k-points, another state, with opposed spins and no net moment, has a gap that is 0.07 eV wider."]}, "run_times": {"this_property": ["Our DFT code, r²SCAN+rVV10 single point with density of states (33 atoms, 80 k-points, 720-point k-mesh for the density of states, spin-polarised): 2.7 min on 16 vCPUs (AMD EPYC)."]}}